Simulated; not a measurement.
{"formula": "CaLaCuGaO5", "space_group": "Cm", "property": "Bader charges", "method": {"name": "r²SCAN+U (U = 3 eV on Cu), with Bader's analysis of the density", "program": "our DFT code", "known_error": "In our tests on over 100 crystals, our DFT code's and VASP's mean charges of an element differed by 0.01 e in the median, and by about 0.3 e at most, in perchlorates, where our DFT code's match a calculation with all the electrons."}, "notes": ["Sites are numbered by element in the order of the structure's list, and are given only where an element's atoms differ by 0.05 e or more.", "A Bader charge is not an oxidation state: in a salt it's usually smaller, and in an alloy it also counts how the atoms share the space.", "Our own script averages the atoms' charges, and gives any maximum of the density on a bond between two like atoms of a non-metal or metalloid to those atoms.", "The remaining notes are on the crystal's structure and ground state.", "In our tests on ten oxides and oxychlorides of divalent Cu, the gap in r²SCAN with a U missed measured ones by 0.4 eV on average, and was from 1.0 too narrow to 0.4 too wide.", "r²SCAN+U can choose the wrong magnetic order, or give one to a crystal that really has none."], "values": {"mean_charges_e": {"Ca": 1.61, "La": 2.15, "Cu": 1.15, "Ga": 1.86, "O": -1.35}, "charges_of_unlike_sites_e": {"O1": -1.4, "O2": -1.39, "O3": -1.38, "O4": -1.31, "O5": -1.3, "O6": -1.38}, "mean_basin_volumes_Å3": {"Ca": 12.2, "La": 18.0, "Cu": 8.6, "Ga": 9.2, "O": 13.9}}, "structure": {"cell": {"a": 7.653, "b": 16, "c": 5.309, "beta": 133.71}, "sites": [["Ca", "4b", 0, 0.1413, 0], ["La", "4b", 0.0457, 0.3537, 0.0386], ["Cu", "4b", 0.0263, 0.2491, 0.5171], ["Ga", "2a", 0.0871, 0, 0.6132], ["Ga", "2a", 0.4597, 0, 0.4795], ["O", "2a", 0.1472, 0, 0.0244], ["O", "2a", 0.4038, 0, 0.7813], ["O", "4b", 0.0996, 0.4003, 0.5481], ["O", "4b", 0.2712, 0.2406, 0.0155], ["O", "4b", 0.2774, 0.241, 0.518], ["O", "4b", 0.459, 0.4002, 0.3977]], "relaxed_in": "r²SCAN+U (U = 3 eV on Cu)", "starting_structure": "a calculated one from the Alexandria database"}, "ground_state": {"method": "r²SCAN+U", "program": "our DFT code", "energy_above_hull_meV_per_atom": 40, "magnetic_order": "antiferromagnetic"}, "run_times": {"this_property": ["Our DFT code, r²SCAN+U single point with Bader charges (18 atoms, 189 k-points, spin-polarised): 1.7 min on 16 vCPUs (AMD EPYC)."]}}